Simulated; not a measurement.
{"stack_from_the_bottom_up": "Pd3Si-terminated Pd2Si(0001) | 4 atomic planes of Ru(0001) | Pd3Si-terminated Pd2Si(0001)", "subject": "The electrical resistance and the adhesion of a thin crystalline layer between two conductors, as at the floor of a via in a chip's wiring.", "series": ["Conductors on both sides of 4 atomic planes of Ru(0001) (what changes is the conductor, and with it the match of the lattices)", "Liners between two crystals of Pd3Si-terminated Pd2Si(0001) (what changes is the liner, which is one sheet, a film of about 1 nm, or a few such films)"], "method": {"structure": "Plane-wave PAW r²SCAN in our DFT code, at 0 K, with a smooth cutoff centred on 450 eV and no spin–orbit coupling. The slab has 274 atoms and 113 Å², with vacuum beyond it and a dipole correction. Its crystals share one plane lattice, at which each bulk was relaxed along the normal. Each lead's outer planes keep that bulk's spacing, and the upper ones move as one block. The rest was relaxed with 8 k-points in the plane and 0.2 eV of Gaussian smearing, without spin.", "search": "The learned potentials PET-MAD-XS and PET-MAD proposed forms, in 1,800 relaxations and short anneals. Those varied each crystal's translation and twin, and the number of each lead's atoms at its face (by whole formula units), which come from or go to its bulk. The first, independent searches ended 0.02 and 0.27 J/m² over PET-MAD's lowest, and others went on from their forms, so a lower one may well exist. r²SCAN relaxed 6 forms, and the lowest that kept both leads' crystals whole is given, whose start PET-MAD had put 0.02 J/m² over its own. The faces, their terminations and orientation, and the repeat were chosen, and not searched. The interfaces were kept sharp, so mixing and reaction weren't tried.", "resistance": "Landauer transmission at zero bias between two semi-infinite perfect crystals, from plane-wave PAW DFT in our DFT code, in r²SCAN, PBEsol and LAK (the meta-GGA of Lebeda, Aschebrock and Kümmel), all on one structure. The junction's potential comes from a slab of 436 atoms, with about 15 Å or more of each crystal, k-points that span 38 Å or more, a Gaussian smearing of 0.1 eV and no search for lower electronic states. Each crystal's potential comes from a bulk run of its own. The plane waves fade out smoothly around 450 eV in r²SCAN, 360 eV in PBEsol and 570 eV in LAK. The conductance per area, G, is averaged over the electrons' energies at 300 K, with the atoms at rest, and is summed over 52 inequivalent k-points in r²SCAN, on a fixed mesh of 10×10. With G₁ and G₂ the perfect crystals' ballistic conductances, the specific resistance is 1/G − (1/G₁ + 1/G₂)/2, a formula that takes the arriving electrons' directions to be randomised. 1 fΩ m² is 10⁻¹⁵ Ω m².", "adhesion": "The work of adhesion parts two materials. A bare lead is left with a perfect, pure face, for which any atoms come from or go to its bulk, and a film stays on its other side. The stack has the same layers from both ends, so only its upper side was parted. Each half keeps the stack's plane lattice, and was shaken and relaxed by r²SCAN, with no search for reconstructions. The energies are single points with 16 k-points and 0.15 eV of smearing, extrapolated to none, each with a search for lower electronic states, which tries other magnetic orders in r²SCAN only. PBEsol and RPBE use r²SCAN's structures, scaled evenly to their own mean volume of the two leads."}, "checks_and_errors": {"resistance": "This method missed its lab check. On sharp joins of 27 pairs of elemental metals, the main method differed from the resistances measured in cold, mostly sputtered multilayers by a factor of 1.8 on average, with 16 too high, and several off by over threefold. A magnet counted by a quarter of the sum of its two spins' resistances. Without the 4 pairs that mix most in those samples the mean factor was 1.6. Where two pairs' measurements differ by over 75%, it ordered them rightly 83% of the time. Through a layer of h-BN it was many orders of magnitude under the one measurement, whose transferred sheet may not have been in clean contact. We found no usable measurement for a conducting liner, a residue or a compound's join. As a second code, SIESTA with TBtrans repeated 88 of our smaller junctions in PBEsol, on the same structures and by the same formula. Of those, 53 had a liner or residue, and 81 were drawn at random. It gave no result on 2 more. It hadn't finished 2 more. Our DFT code's whole resistance differed from SIESTA's by a median 1.9%, and by at most 17%.", "adhesion": "Works of adhesion missed our lab check, on 12 similar pairs, nearly all with Cu. Clean cells at 0 K differed from the measurements, most of which were made hot, by 99% of their size on average (10 too high).", "our_tests_of_these_stacks": "In 12 stacks, longer leads with refined k-points moved the resistance by under 4%, but by 9% through graphene. In eight, denser k-points moved the work by under 1%. Relaxing 4 Å more of each lead moved the work by up to 3%, and the resistance by up to 4% in six joins and by 5, 9 and 21% through three crystalline films. In 11 such stacks drawn at random, a search of twice the effort from another seed found a form over 0.01 J/m² lower once, by 0.08 J/m². The match matters more: Mo(001) | TiN(001) | Mo(001) had about three times the resistance and twice the adhesion with Mo[100] along TiN[110], atom for atom, as with their cube axes aligned, at 8:9 cells. ", "limits": "The film has no vacancies or grain boundaries, and its atoms are at rest, so it lacks a real film's own resistivity, and its resistance needn't rise with its thickness. A real liner is often amorphous, off its formula or oxidised. A small repeat has no widely spaced misfit dislocations, and fixes the crystals' orientation and strain."}, "layers_in_r²SCAN": {"lower Pd2Si": {"crystal": "Fe2P type", "surface_cells": 3, "principal_strains_in_the_plane_percent": [1.7, 1.7], "strain_along_the_normal_percent": -2.9}, "Ru": {"crystal": "hcp", "surface_cells": 19, "principal_strains_in_the_plane_percent": [-3.3, -3.3], "height_from_its_lowest_atom_to_its_highest_A": 6.53, "mean_and_largest_distance_of_an_atom_from_its_crystal's_site_A": [0.04, 0.11], "least_angle_between_its_closest_rows_and_those_of_the_crystal_below_deg": 3}, "upper Pd2Si": {"crystal": "Fe2P type", "surface_cells": 3, "principal_strains_in_the_plane_percent": [1.7, 1.7], "strain_along_the_normal_percent": -2.9, "least_angle_between_its_closest_rows_and_those_of_the_crystal_below_deg": 3, "orientation": "the lower lead's"}, "atoms_added_to_the_lower_and_the_upper_lead's_perfect_face": [6, 6]}, "resistance": {"by_method": {"r²SCAN": {"specific_resistance_fOhm_m2": 3.74, "conductance_per_fOhm_m2": 0.1734, "perfect_crystal's_ballistic_conductance_per_fOhm_m2": 0.495, "percent_of_channels_reflected": 64.9, "change_in_the_resistance_on_every_other_k_point_percent": -0.3}, "PBEsol": {"specific_resistance_fOhm_m2": 3.8, "conductance_per_fOhm_m2": 0.1716, "perfect_crystal's_ballistic_conductance_per_fOhm_m2": 0.493, "percent_of_channels_reflected": 65.2, "change_in_the_resistance_on_every_other_k_point_percent": -0.4}, "LAK": {"specific_resistance_fOhm_m2": 3.69, "conductance_per_fOhm_m2": 0.175, "perfect_crystal's_ballistic_conductance_per_fOhm_m2": 0.495, "percent_of_channels_reflected": 64.7, "change_in_the_resistance_on_every_other_k_point_percent": 0.4}}, "range_across_methods_as_percent_of_their_mean": 2.8, "what_it_adds_to_a_via_of_10_by_10_nm_in_r²SCAN_ohm": 37.4}, "adhesion": {"Ru | upper Pd2Si": {"work_of_adhesion_J_m2": {"r²SCAN": 3.04, "PBEsol": 3.34, "RPBE": 2.4}, "work_functions_of_the_parted_faces_in_r²SCAN_eV": {"lower half": 5.1, "upper half": 4.62}}}, "with_copper_for_comparison": {"Cu(111) | 4 atomic planes of Ru(0001) | Cu(111)": {"specific_resistance_fOhm_m2": {"r²SCAN": 1.09, "PBEsol": 1.11, "LAK": 1.06}, "work_of_adhesion_J_m2": {"r²SCAN": 3.29, "PBEsol": 3.53, "RPBE": 2.54}}}, "bonds_and_charges_in_r²SCAN": {"lower Pd2Si | Ru": {"spacing_of_the_two_first_layers_A": 2.32, "their_ranges_of_heights_A": [0.87, 0.1], "pairs_of_the_two_materials": {"Si-Ru": {"shortest_A": 2.37, "within_3.07_A": {"per_nm2": 13.3, "mean_A": 2.49}}, "Pd-Ru": {"shortest_A": 2.67, "within_3.41_A": {"per_nm2": 33.8, "mean_A": 2.89}}}, "atoms_at_the_interface": {"lower Pd2Si": {"Pd": {"atoms": 13, "mean_bader_charge_e": -0.33}, "Si": {"atoms": 5, "mean_bader_charge_e": 0.78}}, "Ru": {"Ru": {"atoms": 19, "mean_bader_charge_e": -0.04}}}}, "Ru | upper Pd2Si": {"spacing_of_the_two_first_layers_A": 2.32, "their_ranges_of_heights_A": [0.12, 0.86], "pairs_of_the_two_materials": {"Ru-Si": {"shortest_A": 2.38, "within_3.07_A": {"per_nm2": 13.3, "mean_A": 2.49}}, "Ru-Pd": {"shortest_A": 2.67, "within_3.41_A": {"per_nm2": 32.9, "mean_A": 2.88}}}, "atoms_at_the_interface": {"Ru": {"Ru": {"atoms": 19, "mean_bader_charge_e": -0.04}}, "upper Pd2Si": {"Pd": {"atoms": 13, "mean_bader_charge_e": -0.33}, "Si": {"atoms": 5, "mean_bader_charge_e": 0.77}}}}, "the leads' deeper relaxed planes": {"lower Pd2Si": {"Pd": {"atoms": 27, "mean_bader_charge_e": -0.41}, "Si": {"atoms": 15, "mean_bader_charge_e": 0.79}}, "upper Pd2Si": {"Pd": {"atoms": 27, "mean_bader_charge_e": -0.41}, "Si": {"atoms": 15, "mean_bader_charge_e": 0.79}}}, "net_bader_charge_e_per_nm2": {"lower Pd2Si": 0.3, "Ru": -0.6, "upper Pd2Si": 0.3}}, "notes": ["In r²SCAN, PBEsol and LAK: a crystal's potential in the slab strays from its bulk's by over 0.15 eV somewhere, so the slab may be too short."], "structure": {"about": "The relaxed slab. Its first 39 atoms and its next 39 are perfect crystal, which the lower and the upper lead continue.", "cell_A": [[11.4019, 0.0, 0.0], [-5.701, 9.8744, 0.0], [0.0, 0.0, 46.0]], "atoms_A": [["Pd", 3.765, 4.679, 9.9], ["Pd", 9.466, 1.387, 9.9], ["Pd", -1.936, 7.97, 9.9], ["Pd", 1.531, 8.548, 9.9], ["Pd", 7.232, 5.256, 9.9], ["Pd", 1.531, 1.965, 9.9], ["Pd", 5.999, 1.965, 9.9], ["Pd", 5.999, 8.548, 9.9], ["Pd", 0.298, 5.256, 9.9], ["Si", 3.765, 0.675, 9.9], ["Si", 3.765, 7.258, 9.9], ["Si", -1.936, 3.967, 9.9], ["Pd", 3.765, 2.433, 8.2], ["Pd", 3.765, 9.016, 8.2], ["Pd", -1.936, 5.724, 8.2], ["Pd", -0.414, 9.671, 8.2], ["Pd", 5.287, 6.379, 8.2], ["Pd", -0.414, 3.088, 8.2], ["Pd", 7.944, 3.088, 8.2], ["Pd", -3.458, 9.671, 8.2], ["Pd", 2.243, 6.379, 8.2], ["Si", 5.665, 3.967, 8.2], ["Si", -0.036, 0.675, 8.2], ["Si", -0.036, 7.258, 8.2], ["Si", 7.566, 0.675, 8.2], ["Si", -3.836, 7.258, 8.2], ["Si", 1.865, 3.967, 8.2], ["Pd", 3.765, 4.679, 6.5], ["Pd", 9.466, 1.387, 6.5], ["Pd", -1.936, 7.97, 6.5], ["Pd", 1.531, 8.548, 6.5], ["Pd", 7.232, 5.256, 6.5], ["Pd", 1.531, 1.965, 6.5], ["Pd", 5.999, 1.965, 6.5], ["Pd", 5.999, 8.548, 6.5], ["Pd", 0.298, 5.256, 6.5], ["Si", 3.765, 0.675, 6.5], ["Si", 3.765, 7.258, 6.5], ["Si", -1.936, 3.967, 6.5], ["Si", -1.06, 2.721, 35.479], ["Si", -1.06, 9.304, 35.479], ["Si", 4.641, 6.013, 35.479], ["Pd", 1.174, 4.011, 35.479], ["Pd", 6.875, 0.719, 35.479], ["Pd", 6.875, 7.302, 35.479], ["Pd", 2.407, 0.719, 35.479], ["Pd", 2.407, 7.302, 35.479], ["Pd", 8.108, 4.011, 35.479], ["Pd", -1.06, 6.724, 35.479], ["Pd", 4.641, 3.433, 35.479], ["Pd", 10.342, 0.142, 35.479], ["Si", 2.741, 2.721, 37.179], ["Si", 2.741, 9.304, 37.179], ["Si", -2.96, 6.013, 37.179], ["Si", 0.84, 6.013, 37.179], ["Si", 6.541, 2.721, 37.179], ["Si", -4.86, 9.304, 37.179], ["Pd", 3.119, 5.134, 37.179], ["Pd", 8.82, 1.842, 37.179], ["Pd", -2.582, 8.425, 37.179], ["Pd", 0.462, 1.842, 37.179], ["Pd", 0.462, 8.425, 37.179], ["Pd", 6.163, 5.134, 37.179], ["Pd", -1.06, 4.479, 37.179], ["Pd", 4.641, 1.187, 37.179], ["Pd", 4.641, 7.77, 37.179], ["Si", -1.06, 2.721, 38.879], ["Si", -1.06, 9.304, 38.879], ["Si", 4.641, 6.013, 38.879], ["Pd", 1.174, 4.011, 38.879], ["Pd", 6.875, 0.719, 38.879], ["Pd", 6.875, 7.302, 38.879], ["Pd", 2.407, 0.719, 38.879], ["Pd", 2.407, 7.302, 38.879], ["Pd", 8.108, 4.011, 38.879], ["Pd", -1.06, 6.724, 38.879], ["Pd", 4.641, 3.433, 38.879], ["Pd", 10.342, 0.142, 38.879], ["Ru", 2.167, 1.84, 19.478], ["Ru", 4.539, 0.844, 19.525], ["Ru", 1.316, 9.604, 19.468], ["Ru", 3.649, 8.572, 19.521], ["Ru", 6.058, 7.506, 19.449], ["Ru", -2.952, 6.558, 19.451], ["Ru", -0.496, 5.475, 19.507], ["Ru", 1.826, 4.402, 19.503], ["Ru", 4.262, 3.381, 19.447], ["Ru", 6.666, 2.306, 19.471], ["Ru", 9.066, 1.328, 19.43], ["Ru", 0.106, 0.269, 19.453], ["Ru", -3.237, 9.097, 19.429], ["Ru", -0.82, 8.039, 19.456], ["Ru", 1.55, 7.036, 19.532], ["Ru", 3.998, 6.003, 19.502], ["Ru", 6.341, 4.949, 19.437], ["Ru", 8.787, 3.899, 19.527], ["Ru", -0.221, 2.874, 19.458], ["Ru", 0.668, 1.657, 21.592], ["Ru", 3.053, 0.615, 21.612], ["Ru", -0.227, 9.453, 21.591], ["Ru", 2.163, 8.408, 21.626], ["Ru", 4.573, 7.377, 21.621], ["Ru", 6.961, 6.33, 21.587], ["Ru", -2.027, 5.311, 21.599], ["Ru", 0.363, 4.256, 21.646], ["Ru", 2.769, 3.215, 21.593], ["Ru", 5.17, 2.185, 21.62], ["Ru", 7.583, 1.137, 21.602], ["Ru", 9.973, 0.107, 21.577], ["Ru", -4.725, 8.921, 21.58], ["Ru", -2.323, 7.909, 21.573], ["Ru", 0.072, 6.85, 21.644], ["Ru", 2.468, 5.81, 21.629], ["Ru", 4.864, 4.769, 21.617], ["Ru", 7.255, 3.741, 21.582], ["Ru", 9.679, 2.694, 21.614], ["Ru", 2.165, 1.835, 23.763], ["Ru", 4.579, 0.788, 23.77], ["Ru", 1.279, 9.629, 23.759], ["Ru", 3.671, 8.589, 23.773], ["Ru", 6.073, 7.555, 23.758], ["Ru", -2.923, 6.504, 23.735], ["Ru", -0.526, 5.469, 23.804], ["Ru", 1.881, 4.432, 23.794], ["Ru", 4.265, 3.389, 23.767], ["Ru", 6.674, 2.353, 23.758], ["Ru", 9.072, 1.305, 23.776], ["Ru", 0.079, 0.277, 23.775], ["Ru", -3.233, 9.098, 23.775], ["Ru", -0.835, 8.071, 23.774], ["Ru", 1.57, 7.019, 23.804], ["Ru", 3.964, 6.0, 23.8], ["Ru", 6.363, 4.96, 23.773], ["Ru", 8.756, 3.915, 23.749], ["Ru", -0.23, 2.861, 23.771], ["Ru", 0.678, 1.673, 25.945], ["Ru", 3.055, 0.63, 25.899], ["Ru", -0.176, 9.445, 25.89], ["Ru", 2.154, 8.406, 25.883], ["Ru", 4.574, 7.408, 25.917], ["Ru", 7.002, 6.383, 25.886], ["Ru", -2.044, 5.282, 25.877], ["Ru", 0.381, 4.217, 25.907], ["Ru", 2.771, 3.204, 25.905], ["Ru", 5.187, 2.225, 25.881], ["Ru", 7.538, 1.148, 25.899], ["Ru", 9.99, 0.078, 25.879], ["Ru", -4.763, 8.925, 25.925], ["Ru", -2.316, 7.863, 25.894], ["Ru", 0.065, 6.892, 25.955], ["Ru", 2.478, 5.811, 25.96], ["Ru", 4.819, 4.756, 25.91], ["Ru", 7.27, 3.74, 25.844], ["Ru", 9.648, 2.739, 25.851], ["Pd", -2.669, 6.134, 28.442], ["Pd", 4.814, 3.28, 28.513], ["Pd", 4.076, 6.026, 28.196], ["Pd", 2.428, 1.578, 28.407], ["Pd", 1.428, 6.895, 28.385], ["Pd", 7.914, 3.447, 28.478], ["Pd", 1.869, 4.221, 28.256], ["Pd", 6.895, 0.644, 28.654], ["Pd", 6.368, 7.535, 28.424], ["Si", 9.137, 1.303, 27.822], ["Si", 4.641, 0.857, 27.811], ["Si", 6.315, 5.133, 27.796], ["Pd", -1.082, 4.639, 30.32], ["Pd", 4.566, 1.118, 30.273], ["Pd", 4.592, 7.733, 30.482], ["Pd", 0.523, 1.853, 30.493], ["Pd", 0.5, 8.461, 30.507], ["Pd", 6.259, 5.165, 30.238], ["Pd", 3.109, 5.124, 30.508], ["Pd", 8.957, 1.697, 30.288], ["Pd", -2.772, 8.431, 30.314], ["Si", 0.873, 6.068, 30.594], ["Si", 6.553, 2.632, 30.318], ["Si", -5.002, 9.323, 30.518], ["Si", 2.756, 2.784, 30.511], ["Si", 2.724, 9.238, 30.593], ["Si", -2.967, 6.026, 30.826], ["Pd", -1.059, 6.777, 32.114], ["Pd", 4.824, 3.393, 31.998], ["Pd", 10.307, 0.125, 32.149], ["Pd", 2.431, 0.74, 32.126], ["Pd", 2.405, 7.29, 32.196], ["Pd", 8.033, 3.844, 31.982], ["Pd", 1.107, 4.07, 32.097], ["Pd", 6.838, 0.884, 32.026], ["Pd", 6.839, 7.316, 32.128], ["Si", -1.089, 2.745, 31.997], ["Si", -1.124, 9.333, 32.018], ["Si", 4.707, 5.957, 32.053], ["Pd", -1.111, 4.477, 33.75], ["Pd", 4.644, 1.183, 33.782], ["Pd", 4.648, 7.744, 33.804], ["Pd", 0.44, 1.87, 33.759], ["Pd", 0.446, 8.478, 33.754], ["Pd", 6.188, 5.125, 33.778], ["Pd", 3.157, 5.081, 33.748], ["Pd", 8.834, 1.847, 33.788], ["Pd", -2.582, 8.436, 33.79], ["Si", 0.848, 6.013, 33.855], ["Si", 6.548, 2.708, 33.879], ["Si", -4.869, 9.325, 33.848], ["Si", 2.736, 2.7, 33.815], ["Si", 2.738, 9.305, 33.864], ["Si", -2.96, 6.027, 33.898], ["Pd", -0.956, 8.327, 28.225], ["Pd", 0.029, 0.278, 28.286], ["Si", -0.422, 5.405, 27.923], ["Si", -3.248, 9.038, 27.881], ["Pd", -0.552, 2.962, 28.228], ["Pd", 3.384, 8.774, 28.273], ["Pd", 7.819, 0.766, 16.92], ["Pd", -1.878, 7.838, 16.821], ["Pd", 3.158, 0.705, 17.204], ["Pd", 7.245, 6.023, 16.99], ["Pd", 0.497, 1.492, 16.989], ["Pd", 1.219, 7.949, 16.966], ["Pd", -4.746, 8.688, 17.084], ["Pd", 0.296, 5.192, 16.702], ["Pd", 5.483, 2.186, 16.94], ["Si", 2.513, 5.801, 17.572], ["Si", -1.917, 5.374, 17.564], ["Si", -0.325, 9.667, 17.575], ["Pd", 3.762, 9.165, 15.054], ["Pd", -2.029, 5.649, 15.098], ["Pd", 3.724, 2.402, 14.894], ["Pd", 5.341, 6.392, 14.917], ["Pd", -0.361, 3.117, 14.859], ["Pd", -0.316, 9.68, 15.14], ["Pd", -3.474, 9.685, 14.866], ["Pd", 2.356, 6.251, 15.102], ["Pd", 7.764, 3.085, 15.087], ["Si", 0.001, 0.729, 14.753], ["Si", -0.049, 7.165, 15.05], ["Si", 5.536, 3.988, 14.861], ["Si", -3.833, 7.334, 14.925], ["Si", 1.856, 3.916, 14.753], ["Si", 7.56, 0.671, 14.551], ["Pd", 9.46, 1.437, 13.267], ["Pd", -1.777, 7.931, 13.385], ["Pd", 3.735, 4.676, 13.237], ["Pd", 7.237, 5.262, 13.27], ["Pd", 1.544, 1.968, 13.165], ["Pd", 1.458, 8.376, 13.387], ["Pd", 5.946, 8.585, 13.278], ["Pd", 0.25, 5.425, 13.347], ["Pd", 5.974, 1.971, 13.258], ["Si", 3.739, 7.271, 13.384], ["Si", -2.007, 3.991, 13.362], ["Si", 3.833, 0.624, 13.324], ["Pd", 3.718, 9.011, 11.634], ["Pd", -1.944, 5.719, 11.602], ["Pd", 3.783, 2.413, 11.575], ["Pd", 5.266, 6.404, 11.615], ["Pd", -0.435, 3.14, 11.627], ["Pd", -0.392, 9.659, 11.604], ["Pd", -3.42, 9.621, 11.629], ["Pd", 2.256, 6.381, 11.588], ["Pd", 7.943, 3.098, 11.587], ["Si", -0.028, 0.675, 11.527], ["Si", -0.035, 7.243, 11.503], ["Si", 5.663, 3.989, 11.529], ["Si", -3.843, 7.239, 11.568], ["Si", 1.862, 3.967, 11.502], ["Si", 7.565, 0.687, 11.478], ["Pd", 9.634, 2.976, 17.169], ["Pd", 4.782, 4.765, 17.09], ["Si", 10.058, 0.001, 17.466], ["Si", 7.303, 3.615, 17.51], ["Pd", 4.202, 7.471, 17.153], ["Pd", 2.43, 3.404, 17.064]]}, "run_times": ["r²SCAN relaxation of a bulk crystal, in our DFT code, 2 runs (9 atoms): 11 to 20 s each on 16 vCPUs (AMD EPYC, Intel Xeon).", "r²SCAN relaxation of a bulk crystal, in our DFT code (2 atoms): 7 s on 8 vCPUs (AMD EPYC).", "r²SCAN relaxation of the bulk crystals on their common plane lattice, in our DFT code (9 atoms): 149 s on 16 vCPUs (Intel Xeon).", "search for the stack's forms with the learned potentials PET-MAD-XS and PET-MAD, 6 runs (274 atoms): 1,699 to 6,452 s each on 16 vCPUs (AMD EPYC, Intel Xeon).", "r²SCAN relaxation of the stack, in our DFT code, 6 runs (271 to 274 atoms): 47 to 74 s each on one H100.", "r²SCAN single point of a strained bulk crystal, in our DFT code, 2 runs (9 atoms): 66 to 134 s each on 16 vCPUs (Intel Xeon).", "r²SCAN single point, in our DFT code, 2 runs (175 to 274 atoms): 106 to 154 s each on one H100.", "r²SCAN relaxation of one of the parted halves, in our DFT code (175 atoms): 21 s on one H100.", "PBEsol relaxation of a bulk crystal, in our DFT code, 2 runs (9 atoms): 14 s each on 16 vCPUs (AMD EPYC).", "PBEsol single point, in our DFT code, 2 runs (175 to 274 atoms): 58 to 82 s each on one H100.", "RPBE relaxation of a bulk crystal, in our DFT code, 2 runs (9 atoms): 36 to 60 s each on 16 vCPUs (Intel Xeon).", "RPBE single point, in our DFT code, 2 runs (175 to 274 atoms): 61 to 87 s each on one H100.", "r²SCAN relaxation of one of the parted halves, in our DFT code (93 atoms): 617 s on 16 vCPUs (Intel Xeon).", "r²SCAN single point, in our DFT code (93 atoms): 1,162 s on 16 vCPUs (AMD EPYC).", "PBEsol single point, in our DFT code (93 atoms): 751 s on 16 vCPUs (AMD EPYC).", "RPBE single point, in our DFT code (93 atoms): 804 s on 16 vCPUs (AMD EPYC).", "PBEsol single point of a strained bulk crystal, in our DFT code (9 atoms): 24 s on 16 vCPUs (AMD EPYC).", "RPBE single point of a strained bulk crystal, in our DFT code (9 atoms): 44 s on 16 vCPUs (AMD EPYC).", "r²SCAN transmission in our DFT code (436 atoms): 298 s on one H100.", "PBEsol transmission in our DFT code (436 atoms): 230 s on one H100.", "LAK transmission in our DFT code (436 atoms): 648 s on one H100."]}